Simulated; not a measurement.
{"formula": "TaSe3", "space_group": "P2_1/m", "property": "relaxed structure and formation energy", "method": {"name": "r²SCAN+rVV10", "program": "dft", "known_error": "On layered crystals in our tests, it missed measured formation enthalpies by 0.08 eV per atom and volumes by 1.9% on average. Its competing phases and elements may have used any of our builds. Put on one zero, their energies agreed within 0.13 meV per atom in nine of ten, but about one magnetic run in fifty ended in another state."}, "notes": ["A learned potential took the relaxation's first steps, and DFT finished it. No distortion of lower symmetry was looked for, except any that an order of spins or orbitals brings, so the crystal may be unstable against one.", "The values with spin–orbit coupling rest on a further run, with no atom moved. All the others leave it out.", "The hull is built from a list of measured and predicted phases of these elements, in the same method. Most of those were relaxed by a learned potential and then loosely by DFT, which in a few left the potential's cell as it was.", "In our tests the cohesive energies of 22 transition metals missed by 0.4 eV per atom on average, and a compound carries its elements' errors in proportion.", "The states at the Fermi level are averaged over about 0.1 eV.", "A label such as Ta1 counts that element's sites, in the structure's order.", "The formation energy is relative to bcc Ta and trigonal Se."], "structure": {"cell": {"a": 10.074, "b": 3.488, "c": 15.569, "beta": 108.06}, "sites": [["Ta", "2e", 0.0341, 0.25, 0.3823], ["Ta", "2e", 0.3346, 0.25, 0.0396], ["Ta", "2e", 0.3894, 0.25, 0.7056], ["Se", "2e", 0.123, 0.25, 0.5667], ["Se", "2e", 0.4068, 0.25, 0.2244], ["Se", "2e", 0.4623, 0.25, 0.9067], ["Se", "2e", 0.5811, 0.25, 0.4136], ["Se", "2e", 0.7567, 0.25, 0.5852], ["Se", "2e", 0.7762, 0.25, 0.2525], ["Se", "2e", 0.8249, 0.25, 0.0753], ["Se", "2e", 0.8386, 0.25, 0.9249], ["Se", "2e", 0.938, 0.25, 0.7373]], "relaxed_in": "r²SCAN+rVV10", "before_relaxation": {"source": "a calculated one from the Materials Project", "space_group": "P2_1/m", "cell": {"a": 10.301, "b": 3.507, "c": 15.834, "beta": 108.86}, "sites": [["Ta", "2e", 0.0329, 0.25, 0.384], ["Ta", "2e", 0.3394, 0.25, 0.0399], ["Ta", "2e", 0.3846, 0.25, 0.7071], ["Se", "2e", 0.1206, 0.25, 0.5671], ["Se", "2e", 0.4151, 0.25, 0.2224], ["Se", "2e", 0.4608, 0.25, 0.9078], ["Se", "2e", 0.5875, 0.25, 0.4099], ["Se", "2e", 0.7616, 0.25, 0.5821], ["Se", "2e", 0.7782, 0.25, 0.2526], ["Se", "2e", 0.8208, 0.25, 0.0732], ["Se", "2e", 0.8302, 0.25, 0.9251], ["Se", "2e", 0.9384, 0.25, 0.7332]]}}, "values": {"formation_energy_eV_per_atom": -0.751, "energy_above_hull_meV_per_atom": 11, "cohesive_energy_eV_per_atom": 4.86, "band_gap_eV": 0.0, "states_at_fermi_level_per_eV_per_atom": 0.15, "unenhanced_sommerfeld_coefficient_mJ_per_K2_per_mol_of_atoms": 0.36, "density_g_per_cm3": 8.0, "volume_Å3_per_atom": 21.67, "magnetic_order": "none", "formation_energy_with_spin_orbit_eV_per_atom": -0.746, "band_gap_with_spin_orbit_eV": 0.0, "states_at_fermi_level_with_spin_orbit_per_eV_per_atom": 0.16, "dimensions_of_bonding": 2, "is_polar": false, "nearest_neighbours_Å": {"Se–Se": 2.39, "Ta–Se": 2.62}, "neighbours": {"Ta1 and Ta2": "8 Se at 2.62 to 2.75 Å", "Ta3": "8 Se at 2.63 to 2.99 Å", "Se1 and Se3": "4 Ta at 2.62 to 2.99 Å", "Se2 and Se6": "3 Ta at 2.63 to 2.75 Å and 1 Se at 2.92 to 2.95 Å", "Se4 and Se5": "2 Ta at 2.63 to 2.66 Å and 2 Se at 2.50 to 2.92 Å", "Se7": "2 Se at 2.39 and 2.95 Å and 2 Ta at 2.65 Å", "Se8 and Se9": "1 Se at 2.39 to 2.50 Å and 2 Ta at 2.63 to 2.64 Å"}, "shortest_distances_of_other_pairs_Å": {"Ta–Ta": 3.49}, "lowest_mixture_of_other_formulas": [{"formula": "Ta2Se9", "space_group": "P-1", "share_of_atoms": 0.55, "formation_energy_eV_per_atom": -0.524, "structure_is_by_analogy": true}, {"formula": "TaSe2", "space_group": "P6_3/mmc", "share_of_atoms": 0.45, "formation_energy_eV_per_atom": -0.938, "structure_is_from": "the Materials Project"}], "energy_above_that_mixture_meV_per_atom": -41}, "notes_on_the_results": {"notes": ["Through their 8 Se, Ta1 and Ta2 each share faces with 2 Ta, edges with 4 Ta, and a corner with 1 Ta. Through its 8 Se, Ta3 shares faces with 2 Ta, edges with 4 Ta, and corners with 2 Ta.", "The strongest bonds, judged by their lengths, form layers, and the shortest contact between those is Se–Se at 3.37 Å.", "The crystal lies 11 meV per atom above another structure of this formula, one from the Materials Project in space group P2_1/m too but with its atoms arranged differently. That structure has a formation energy of −0.762 eV per atom and 21.9 Å³ per atom, and is listed with 16 atoms in its primitive cell. On its own mesh of k-points, that structure's gap is zero in r²SCAN+rVV10.", "No lower state came from starting with parallel spins."]}, "run_times": {"relaxation_and_ground_state": ["r²SCAN+rVV10 single point, 4 runs (24 atoms): from 11 s (60 k-points, light settings) to 23 s (60 k-points, spin-polarised, light settings) on 16 vCPUs (AMD EPYC), summing to 67 s.", "r²SCAN+rVV10 relaxation, 2 runs (24 atoms): 40 s (72 k-points, 8 steps) and 74 s (168 k-points, 7 steps) on 16 vCPUs (AMD EPYC).", "r²SCAN+rVV10 single point with band energies (24 atoms, 84 k-points, bands at 168 k-points): 61 s on 16 vCPUs (AMD EPYC).", "r²SCAN+rVV10 single point with density of states (24 atoms, 36 k-points, 288-point k-mesh for the density of states): 26 s on 16 vCPUs (AMD EPYC).", "r²SCAN+rVV10+SOC single point with density of states (24 atoms, 36 k-points, 288-point k-mesh for the density of states): 1.9 min on 16 vCPUs (AMD EPYC).", "Together these used 1.7 vCPU-hours."]}}